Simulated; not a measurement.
{"formula": "C24H28I2N4Pd", "space_group": "P-1", "property": "Bader charges", "method": {"name": "r²SCAN+rVV10, with Bader's analysis of the density", "program": "our DFT code", "known_error": "In our tests on over 100 crystals, our DFT code's and VASP's mean charges of an element differed by 0.01 e in the median, and by about 0.3 e at most, in perchlorates, where our DFT code's match a calculation with all the electrons."}, "notes": ["Sites are numbered by element in the order of the structure's list, and are given only where an element's atoms differ by 0.05 e or more.", "A Bader charge is not an oxidation state: in a salt it's usually smaller, and in an alloy it also counts how the atoms share the space.", "Our own script averages the atoms' charges, and gives any maximum of the density on a bond between two like atoms of a non-metal or metalloid to those atoms.", "The values leave out spin–orbit coupling.", "The remaining notes are on the crystal's structure and ground state.", "In a crystal of molecules, the gap in r²SCAN+rVV10 was typically 35 to 45% narrower than by G₀W₀ in our tests.", "With spin–orbit coupling a gap in r²SCAN+rVV10 is usually too narrow, so it needn't be nearer the real one than the gap without."], "values": {"mean_charges_e": {"N": -1.35, "H": 0.05, "Pd": 0.36, "C": 0.18, "I": -0.41}, "charges_of_unlike_sites_e": {"H1": 0.07, "H2": 0.03, "H3": 0.05, "H4": 0.13, "H5": 0.05, "H6": 0.09, "H7": 0.01, "H8": 0.02, "H9": 0.13, "H10": 0.05, "H11": 0.05, "H12": 0.02, "H13": 0.0, "H14": 0.04, "C1": -0.02, "C2": 0.34, "C3": -0.02, "C4": 0.92, "C5": 0.37, "C6": -0.03, "C7": -0.02, "C8": 0.38, "C9": -0.04, "C10": 0.37, "C11": -0.04, "C12": -0.03}, "mean_basin_volumes_Å3": {"N": 11.0, "H": 7.0, "Pd": 18.7, "C": 10.2, "I": 51.5}}, "structure": {"cell": {"a": 8.325, "b": 8.646, "c": 10.253, "alpha": 105.23, "beta": 91.63, "gamma": 116.7}, "sites": [["N", "2i", 0.0732, 0.3205, 0.8933], ["N", "2i", 0.2092, 0.4079, 0.1003], ["H", "2i", 0.0415, 0.8362, 0.5745], ["H", "2i", 0.0773, 0.4717, 0.3361], ["H", "2i", 0.1598, 0.3502, 0.652], ["H", "2i", 0.1777, 0.5867, 0.8646], ["H", "2i", 0.1935, 0.2603, 0.2297], ["H", "2i", 0.265, 0.9506, 0.1491], ["H", "2i", 0.2663, 0.5096, 0.4474], ["H", "2i", 0.2931, 0.6624, 0.354], ["H", "2i", 0.3591, 0.6968, 0.1265], ["H", "2i", 0.3518, 0.0775, 0.5884], ["H", "2i", 0.4653, 0.1364, 0.3746], ["H", "2i", 0.4463, 0.4039, 0.7561], ["H", "2i", 0.4814, 0.5435, 0.649], ["H", "2i", 0.4994, 0.3648, 0.1711], ["Pd", "1a", 0, 0, 0], ["C", "2i", 0.0226, 0.2439, 0.6452], ["C", "2i", 0.0408, 0.7901, 0.236], ["C", "2i", 0.0901, 0.8603, 0.4811], ["C", "2i", 0.0936, 0.2579, 0.9979], ["C", "2i", 0.1781, 0.5082, 0.9306], ["C", "2i", 0.216, 0.9279, 0.2427], ["C", "2i", 0.224, 0.519, 0.3492], ["C", "2i", 0.2642, 0.5627, 0.0607], ["C", "2i", 0.2652, 0.998, 0.489], ["C", "2i", 0.2713, 0.4032, 0.2342], ["C", "2i", 0.3276, 0.0316, 0.3698], ["C", "2i", 0.4734, 0.4585, 0.2507], ["I", "2i", 0.2614, 0.9818, 0.8669]], "relaxed_in": "r²SCAN+rVV10", "starting_structure": "a measured one from the Crystallography Open Database"}, "ground_state": {"method": "r²SCAN+rVV10", "program": "our DFT code", "energy_above_hull_meV_per_atom": 166, "magnetic_order": "none"}, "notes_on_the_results": {"notes": ["The basins leave out 3% of the cell, where the density is under 0.001 electrons per bohr³."]}, "run_times": {"this_property": ["Our DFT code, r²SCAN+rVV10 single point with Bader charges (59 atoms, 80 k-points): 48 s on 16 vCPUs (Intel Xeon)."]}}